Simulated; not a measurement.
{"formula": "C8H32Mg2N2O24", "space_group": "P-1", "property": "spin–orbit splittings at the band edges", "method": {"name": "r²SCAN with spin–orbit coupling", "program": "dft", "known_error": "In our tests on 11 semiconductors with no atom heavier than tellurium, r²SCAN's split-off energies were typically 5% under the measured ones (in Carrier and Wei, arXiv:cond-mat/0403409), while its gaps are usually too narrow, and its spin splittings have had only one test against measurement (Sakano et al., arXiv:1205.3005)."}, "notes": ["The bands, and so the gap, were made self-consistent with spin–orbit coupling, with no atom moved.", "The crystal has an inversion, which with time reversal keeps every level twofold, so no band's spins are split.", "Coordinates of k are in the reciprocal axes of the conventional cell.", "The remaining notes are on the crystal's structure and ground state.", "In a crystal of molecules, the gap in r²SCAN+rVV10 was typically 35 to 45% narrower than by G₀W₀ in our tests."], "caution": "The crystal's structure or ground state is in some doubt; see the notes after the results.", "values": {"r²SCAN_gap_without_the_coupling_eV": 3.09, "r²SCAN_gap_with_the_coupling_eV": 3.09, "valence_top_at": "zone-boundary point k = (0, 0, 0.5)", "conduction_bottom_at": "zone-boundary point k = (0.5, 0, −0.5)", "valence_spin_splitting_meV": 0, "valence_spin_splitting_coefficient_α_eV_Å": 0, "conduction_spin_splitting_meV": 0, "conduction_spin_splitting_coefficient_α_eV_Å": 0}, "structure": {"cell": {"a": 6.59, "b": 9.133, "c": 10.601, "alpha": 102.09, "beta": 105.97, "gamma": 99.78}, "sites": [["N", "2i", 0.0675, 0.3637, 0.4834], ["H", "2i", -0.0638, 0.333, 0.1608], ["H", "2i", -0.0353, 0.5757, 0.1344], ["H", "2i", 0.0805, 0.3568, 0.9897], ["H", "2i", 0.1719, 0.0422, 1.0097], ["H", "2i", 0.2128, 0.958, 0.882], ["H", "2i", 0.1497, 0.1755, 0.4177], ["H", "2i", 0.2238, 0.041, 0.6452], ["H", "2i", 0.2512, 0.2181, 0.6613], ["H", "2i", 0.19, 0.4047, 0.2157], ["H", "2i", 0.2923, 0.8284, 0.4644], ["H", "2i", 0.3092, 0.1843, 0.3378], ["H", "2i", 0.3469, 0.7238, 0.3458], ["H", "2i", 0.3584, 0.824, 0.107], ["H", "2i", 0.4114, 0.337, 0.9302], ["H", "2i", 0.4422, 0.703, 0.9476], ["H", "2i", 0.4402, 0.9839, 0.2164], ["Mg", "2i", 0.0631, 0.882, 0.2331], ["C", "2i", 0.1307, 0.6305, 0.587], ["C", "2i", 0.2001, 0.4939, 0.5703], ["C", "2i", 0.2677, 0.7792, 0.6892], ["C", "2i", 0.4268, 0.4891, 0.6476], ["O", "2i", 0.0832, 0.3369, 0.8949], ["O", "2i", 0.0522, 0.4047, 0.1481], ["O", "2i", 0.143, 0.0383, 0.9143], ["O", "2i", 0.1504, 0.1238, 0.6597], ["O", "2i", 0.2003, 0.1103, 0.353], ["O", "2i", 0.2816, 0.7913, 0.8115], ["O", "2i", 0.2437, 0.7839, 0.3657], ["O", "2i", 0.3474, 0.8843, 0.6442], ["O", "2i", 0.3086, 0.9146, 0.1466], ["O", "2i", 0.4526, 0.363, 0.6698], ["O", "2i", 0.429, 0.3873, 0.3169], ["O", "2i", 0.5575, 0.3253, 0.9694]], "relaxed_in": "r²SCAN+rVV10", "starting_structure": "a measured one from the Crystallography Open Database"}, "ground_state": {"method": "r²SCAN+rVV10", "program": "dft", "energy_above_hull_meV_per_atom": 71, "magnetic_order": "none"}, "notes_on_the_results": {"notes": ["Without the coupling, neither edge is a threefold level that lies clear of the other bands, so no split-off energy is given.", "The remaining notes are on the crystal's structure and ground state.", "The crystal's relaxation moved far from the starting structure."]}, "run_times": {"this_property": ["r²SCAN single point, 2 runs (68 atoms): 21 s (24 k-points) and 25 s (72 k-points) on 16 vCPUs (Intel Xeon).", "r²SCAN single point with band energies, 2 runs (68 atoms, 24 k-points): 21 s (bands at 29 k-points) and 63 s (bands at 86 k-points) on 16 vCPUs (Intel Xeon).", "r²SCAN+SOC single point with band energies (68 atoms, 24 k-points, with a search for the band edges over many further k-points): 29 s on 16 vCPUs (Intel Xeon).", "Together these used 42 vCPU-minutes."]}}